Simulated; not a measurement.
{"material": "amorphous SiO₂/largely crystalline HfO₂ with an oxide layer of 75% Sn and 25% Ca", "family": "dipole layers between amorphous silica and largely crystalline hafnia", "design": {"dopant": "Ca", "codopant": "Sn", "share": 75}, "added_cations_1e14_per_cm2": {"Ca": 1.81, "Sn": 5.44}, "method": "Learned potentials made this structure. NEP89 quenched the two films, and PET-MAD relaxed them, and then, with every mass set to 25 u, melted the middle of the stack at 5000 K, held it at 3200 K for 4.5 ps, cooled it to 1400 K in 9 ps and then to 100 K, and relaxed it. r²SCAN in our DFT code at 500 eV (PAW, Γ point, dipole correction) then relaxed it for up to 12 steps, towards 0.12 eV/Å. Atoms tagged 0 stayed where the potentials put them, and those tagged 2 moved as one body. The undoped stacks' and crystalline oxides' values were calculated beforehand in our DFT code, with the same PAW files. A threshold shift is the vacuum step of a blank, which is the same stack with a layer of HfO₂, less this stack's.", "check_against_measurements": {"summary": "This method missed its check against measured shifts twice. At first, against the stack with no layer, only three of La, Al, Y, Mg and Sc had the right sign, where four were asked. The blank was brought in after that, and Ti, Ta, Sr and three lanthanides were tried, the last with Y standing in for them in the melt. Differences between layers were then 0.32 V off (root mean square), where 0.25 was allowed and predicting no change gives 0.44. Against the blank, ten of the 11 shifts were too negative, and two of the three measured as positive weren't reproduced. The most negative shift was about twice the largest reported for it, and for the four new elements with negative measured shifts, differences were no better than predicting none. So the check supports a large change's direction, and not its size. Most measured doses are unknown, and two values are inferred from abstracts. The other elements, and the gap, thickness and energy, are unchecked.", "properties": {"threshold shift": {"bar": "missed, with differences between layers 0.32 V off, where 0.25 was allowed and predicting no change gives 0.44, and two of three measured positive shifts not reproduced", "least_change_taken_as_resolved": "0.75 V"}}}, "limits": "There is no silicon channel, gate metal or fixed charge, and the layer was put at the interface by hand. The potentials have no explicit long-range electrostatics. PET-MAD's energies favour large dipoles more than r²SCAN's do, so it probably exaggerates differences between layers. The slab's free faces can set its gap. The melt's height is fixed by an assumed volume for each oxide, which the added thickness mostly repeats.", "zero_of_the_shifts": "The blank only adds HfO₂ to HfO₂, which should shift nothing, yet its vacuum step lies 0.26 ± 0.05 V from that of the stack with no layer, for an unknown cause. So the zero of these shifts is unsure by about that much, and those from the blank were mostly more negative than the measured ones. This layer's mean shift is negative from the blank and positive from the stack with no layer, so the calculation doesn't show which way it moves a threshold.", "cells": 120, "threshold_shift_V": {"mean": -0.205, "standard_error": 0.081}, "added_thickness_angstrom": {"mean": 2.575, "standard_error": 0.026}, "slab_gap_r2SCAN_plus_HSE06_opening_eV": {"mean": 3.555, "standard_error": 0.079}, "energy_per_cation_from_crystalline_oxide_eV": {"mean": 0.372, "standard_error": 0.037}, "single_cells_shifts_V": [-0.47, -0.5, 0.98, 2.04, -0.03, 0.14, 0.31, -0.61, -1.29, -0.57, -0.84, -1.58, 0.71, -0.3, -0.24, -0.09, 1.1, 0.5, -0.35, 0.5, -0.27, -0.08, -0.63, -0.93, -0.37, 0.58, -1.32, 0.57, -0.02, -0.21, -1.7, 0.2, 0.0, -0.3, 0.33, 0.08, -0.26, -0.21, 0.39, -0.94, 1.08, 3.15, 0.62, 0.01, 0.15, -1.12, -1.59, 0.15, -0.41, -0.9, -0.32, 0.83, -1.01, -0.54, -1.22, 0.55, -0.57, -0.08, 0.69, 0.71, -1.08, -0.03, 0.17, 0.17, 0.89, -2.12, -0.26, -0.5, -0.72, -0.61, -1.73, 0.2, -0.84, -0.84, -1.81, -0.87, 0.48, -1.2, 0.06, 0.48, -1.04, -0.44, -0.7, -1.43, 1.11, -0.34, 0.09, 0.08, -0.49, 0.89, -0.16, -1.47, -0.46, -0.51, -0.85, -0.05, 2.52, -0.54, -0.23, -0.08, 0.02, -0.84, -0.02, -1.05, -1.48, 0.16, 1.05, 1.07, -0.59, 1.52, 1.13, -0.85, 0.82, -1.4, 0.09, -0.84, -0.21, -0.02, -1.01, -2.39], "report": "Means over 120 cells, each ± its standard error. Learned potentials melted, quenched and relaxed them, and r²SCAN relaxed their middles further.\nLeft out: 6 because the gap was under 0.2 eV; 2 because an atom of the melt reached an outer face.\nThreshold shift from the blank: −0.21 ± 0.08 V. Single cells scatter by 0.89 V, with quartiles of −0.84, −0.24 and +0.20 V.\nThat is a dipole of −0.08 ± 0.03 D for each added cation, counted positive where the hafnia's side is positive.\nFrom the stack with no layer, the shift would be +0.04 ± 0.09 V. The check against measurements didn't settle which zero is better. The two zeros give opposite signs here.\nFormal ionic charges on the same atoms, with no electronic screening, would give −0.73 ± 0.34 V from the blank.\nIn 4 of the cells, HSE06 at fixed atoms moves the shift by −0.01 ± 0.05 V. That isn't included.\nNo measured shift was compared for Ca.\nNo measured shift was compared for Sn.\nCa: effective coordination number 4.9, with Ca–O bonds of 2.35 Å. Of its oxygens, 45% also bind Si and 55% Hf. Its depths have a standard deviation of 2.1 Å.\nSn: effective coordination number 4.9, with Sn–O bonds of 2.02 Å. Of its oxygens, 38% also bind Si and 55% Hf. Its depths have a standard deviation of 2.0 Å.\nAgainst the stack with no layer, Si–O–Si bridges change by −2.4 ± 0.2 a cell, and oxygens on just one Si by +5.0 ± 0.4. Against the blank, whose HfO₂ itself opens about two bridges, they change by −0.4 ± 0.2 and +0.9 ± 0.4.\nCells with an O–O bond: 1.\nThickness added to the stack with no layer: +2.58 ± 0.03 Å. The melt was held 2.60 Å taller, by an assumed 35.9 Å³ for each added cation with its oxygen, so this thickness mostly repeats an input.\nGap of the whole slab: 3.55 ± 0.08 eV, against 5.09 in the blank. It is r²SCAN's mean of 2.54 eV, plus the 1.02 eV that HSE06 adds in 4 of the cells.\nIn r²SCAN the highest filled state lies 95% on O, with 32% in the two unmelted outer layers. In r²SCAN the lowest empty state lies 58% on O, 33% on Sn, 5% on Hf, with 2% in the two unmelted outer layers. A state's shares are as our DFT code divides it among the atoms, and another division would give other shares.\nEnergy to take in a cation from CaO (space group 225, relaxed in r²SCAN in VASP) and SnO₂ (space group 136, relaxed in r²SCAN in VASP): +0.37 ± 0.04 eV. It includes what the fast quench leaves in the glass.\nr²SCAN's root mean square force on the melted atoms was 0.23 eV/Å before it relaxed them. The largest force left in a cell has a median of 0.10 eV/Å, and is at most 3.05.", "run_times": ["melt and quench of 2 cells with the learned potential PET-MAD, 64 runs (166 atoms): 2,030 to 5,473 s each on 4 vCPUs (AMD EPYC, Intel Xeon).", "r²SCAN relaxation in our DFT code, 126 runs (166 atoms): 122 to 878 s each on 16 vCPUs (AMD EPYC, Intel Xeon).", "HSE06 single point in our DFT code, 4 runs (166 atoms): 543 to 712 s each on 16 vCPUs (AMD EPYC, Intel Xeon)."]}